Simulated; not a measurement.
{"formula": "La6ZnGa", "space_group": "I4/mmm", "property": "Bader charges", "method": {"name": "r²SCAN, with Bader's analysis of the density", "program": "our DFT code", "known_error": "In our tests on over 100 crystals, our DFT code's and VASP's mean charges of an element differed by 0.01 e in the median, and by about 0.3 e at most, in perchlorates, where our DFT code's match a calculation with all the electrons."}, "notes": ["Sites are numbered by element in the order of the structure's list, and are given only where an element's atoms differ by 0.05 e or more.", "A Bader charge is not an oxidation state: in a salt it's usually smaller, and in an alloy it also counts how the atoms share the space.", "Our own script averages the atoms' charges, and gives any maximum of the density on a bond between two like atoms of a non-metal or metalloid to those atoms.", "Electrons between the atoms, as in an electride, count as an atom's unless the density has a maximum there.", "The remaining notes are on the crystal's structure and ground state.", "r²SCAN can give a metal moments that are too large, or that the real one lacks, and can choose the wrong order."], "values": {"mean_charges_e": {"La": 0.46, "Zn": -1.21, "Ga": -1.54}, "charges_of_unlike_sites_e": {"La1": 0.05, "La2": 0.66}, "mean_basin_volumes_Å3": {"La": 33.4, "Zn": 28.7, "Ga": 31.8}}, "structure": {"cell": {"a": 5.456, "c": 17.526}, "sites": [["La", "4e", 0, 0, 0.2513], ["La", "8g", 0, 0.5, 0.0998], ["Zn", "2a", 0, 0, 0], ["Ga", "2b", 0, 0, 0.5]], "relaxed_in": "r²SCAN", "starting_structure": "a calculated one from the Alexandria database"}, "ground_state": {"method": "r²SCAN", "program": "our DFT code", "energy_above_hull_meV_per_atom": 11, "magnetic_order": "antiferromagnetic"}, "run_times": {"this_property": ["Our DFT code, r²SCAN single point with Bader charges, 2 runs (16 atoms, 243 k-points, spin-polarised): 46 to 58 s each on 16 vCPUs (AMD EPYC)."]}}